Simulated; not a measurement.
{"formula": "LiCrO2", "space_group": "R-3m", "property": "shifts of the vibrations at Γ with pressure", "method": {"name": "harmonic modes at Γ, from force constants by displacements in r²SCAN+U, in cells with 2% less and more volume, with the shape and atoms relaxed, in the same magnetic order", "program": "The DFT code, with our own scripts for the modes and their slopes", "known_error": "We haven't tested a magnet's slopes against measurement, but in 14 insulators without moments, half of 62 measured slopes, all under 10 cm⁻¹ per GPa, were met within 0.4."}, "notes": ["A Grüneisen parameter is −d ln ν/d ln V, and a slope is that times the frequency over the bulk modulus, both at zero pressure and 0 K.", "Polar modes are taken at their transverse frequencies.", "The magnetic order lowers the symmetry, and so splits some lines. Their means are given.", "In our tests, two codes' Grüneisen parameters differed by up to 0.15 for lines above 170 cm⁻¹, and mostly by up to 0.4 for those from 90 to 150, and none under 90 was compared.", "The remaining notes are on the crystal's structure and ground state.", "In our tests on oxides, the gap in r²SCAN with a U missed measured ones by 0.5 eV on average, and was about as often too wide as too narrow.", "r²SCAN+U can choose the wrong magnetic order, or give one to a crystal that really has none."], "caution": "The crystal's structure or ground state is in some doubt; see the notes after the results.", "structure": {"cell": {"a": 2.9, "c": 14.382}, "sites": [["Li", "3a", 0, 0, 0], ["Cr", "3b", 0, 0, 0.5], ["O", "6c", 0, 0, 0.2424]], "relaxed_in": "r²SCAN+U (U = 1 eV on Cr)", "starting_structure": "a measured one from the Crystallography Open Database"}, "values": {"highest_mode_slope_cm-1_per_GPa": 2.9, "highest_mode_gruneisen_parameter": 0.67, "least_gruneisen_parameter_of_modes_from_50_cm-1": 0.67, "modes": [{"frequency_cm-1": 225, "symmetry": "Eu", "allowed_in": "infrared", "gruneisen_parameter": 4.4, "slope_cm-1_per_GPa": 7.3, "kinetic_energy_and_motion": "Li 92%; stretches Li–O"}, {"frequency_cm-1": 395, "symmetry": "A2u", "allowed_in": "infrared", "gruneisen_parameter": 2.87, "slope_cm-1_per_GPa": 8.4, "kinetic_energy_and_motion": "Li 76%, O 23%; stretches Li–O"}, {"frequency_cm-1": 454, "symmetry": "Eg", "allowed_in": "Raman", "gruneisen_parameter": 1.01, "slope_cm-1_per_GPa": 3.4, "kinetic_energy_and_motion": "O 100%; stretches Cr–O"}, {"frequency_cm-1": 467, "symmetry": "Eu", "allowed_in": "infrared", "gruneisen_parameter": 1.14, "slope_cm-1_per_GPa": 3.9, "kinetic_energy_and_motion": "O 63%, Cr 37%; stretches Cr–O"}, {"frequency_cm-1": 589, "symmetry": "A1g", "allowed_in": "Raman", "gruneisen_parameter": 0.86, "slope_cm-1_per_GPa": 3.8, "kinetic_energy_and_motion": "O 100%"}, {"frequency_cm-1": 597, "symmetry": "A2u", "allowed_in": "infrared", "gruneisen_parameter": 0.67, "slope_cm-1_per_GPa": 2.9, "kinetic_energy_and_motion": "Cr 42%, O 42%, Li 16%; stretches Cr–O"}], "bulk_modulus_GPa": 136, "percent_change_of_axes_for_1_percent_of_volume": {"a": 0.27, "c": 0.47}}, "measured": ["Measured: bulk modulus 161 GPa (powder, 300 K, synchrotron X-ray diffraction in a diamond anvil cell with neon).", "Measured: bulk modulus 161 GPa."], "ground_state": {"method": "r²SCAN+U", "program": "dft", "energy_above_hull_meV_per_atom": 0, "magnetic_order": "antiferromagnetic"}, "notes_on_the_results": {"notes": ["A separate calculation of its harmonic spectrum, by frozen waves, found no imaginary mode at its own wavevectors.", "The remaining notes are on the crystal's structure and ground state.", "A non-collinear magnetic order, of which none was calculated, is likely to be lower.", "In its magnetic order, a distortion strains the crystal by up to 0.3% and shifts atoms by up to 0.02 Å, which is averaged out in the structure that is given."]}, "run_times": {"this_property": ["r²SCAN+U relaxation in a fixed cell, 7 runs (16 atoms, 300 k-points, spin-polarised): from 15 s (2 steps) to 36 s (5 steps) on 16 vCPUs (AMD EPYC), summing to 2.7 min.", "r²SCAN+U finite-difference Γ-point phonons with their ground state, 3 runs (16 atoms, 60 k-points, spin-polarised): 66 to 77 s each on 16 vCPUs (Intel Xeon), summing to 3.6 min.", "Together these used 1.7 vCPU-hours."]}}